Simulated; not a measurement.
{"material": "amorphous Si₀.₈Al₀.₂O₁.₉ on 4H-SiC", "family": "amorphous insulators on GaN and silicon carbide", "design": {"channel": "4H-SiC", "host": "Si", "guest": "Al", "share": 0.2, "nitrogen": 0}, "what": "one periodic stack of amorphous Si₀.₈Al₀.₂O₁.₉ and 4H-SiC(0001), with two interfaces", "formula": "Al8C120H24O88Si152", "method": "Quenched from the melt with the learned potential PET-MAD, and partly relaxed in r²SCAN with the channel's inner planes held. The barriers use this stack's line-up, HSE06 edges for the channel, and dielectric-dependent PBE0 edges for the vibrating glass. The channel is two mirrored halves, whose backs are capped with hydrogen and face each other across a gap.", "check_against_measurements": {"summary": "Barriers for holes were compared with 18 photoemission values from three groups, mostly of simple oxides on GaN. A change of insulator within one group's values was 0.63 eV off, against 1.03 eV for predicting no change, but among the metal oxides alone it was hardly better than predicting no change. Barriers for electrons failed the same check (1.6 eV off, no better than no change), and oxynitrides, the interface's own dipole and the other properties are unchecked.", "properties": {"barrier for holes": {"bar": "missed, with an error in a change of 0.63 eV, where 0.5 was allowed and predicting no change gives 1.03", "least_change_taken_as_resolved": "0.65 eV"}}, "failed": {"barrier for electrons": "an error in a change of 1.63 eV, against a bar of 0.50 and 1.60 for predicting no change"}}, "known_limit": "Against 12 measured cases on GaN and SiC, ten of this method's conduction edges were within about 0.8 eV, as often high as low. MgO's was about 3 eV too low, and that of an oxide of Al and Ti 1.5 eV too high. So a change in the barrier for electrons between insulators was no better than predicting none.", "caveats": ["By our own rule, a cell is partly crystallised if its cations' strongest Bragg peak is over half a perfect crystal's. Glassy ones have 0.15 to 0.4 of it, and some lie between.", "The hybrid's gaps of these glasses can miss those of real films by about 2 eV either way. Silica's is 9.9 eV against a measured 8.9 (Afanas'ev and Stesmans, 2000), and MgO's barriers on GaN are 2.3 eV for holes and 0.1 for electrons, against a measured 1.2 and 2.8 (Supardan and colleagues, 2019)."], "against_photoemission": "This very pair wasn't compared. In the check's SiO₂ on 4H-SiC, the insulator's conduction edge over the channel's valence edge is 0.13 eV above one group's measured value, and the barrier for holes is 0.88 eV above one group's measured value. This design may miss by another amount.", "quench_ps": 13.8, "partly_crystallised": false, "strongest_bragg_peak_of_the_cations": 0.241, "barriers_ev": {"electrons": 2.544, "holes": 3.296}, "r2scan_gap_at_one_k_point_ev": 2.691, "largest_force_left_ev_angstrom": 0.047, "structure_from_learned_potential": {"lattice_angstrom": [[9.228, 5.328, 0.0], [-9.228, 5.328, 0.0], [0.0, 0.0, 47.425]], "sites_fractional": [["Si", 0.0011, 0.5099, 0.5803], ["Si", 0.164, 0.8378, 0.579], ["Si", 0.001, 0.0077, 0.5782], ["Si", 0.1666, 0.337, 0.5783], ["Si", 0.3361, 0.6804, 0.5796], ["Si", 0.3353, 0.1655, 0.5768], ["Si", 0.499, 0.4974, 0.5774], ["Si", 0.6665, 0.8288, 0.5777], ["Si", 0.5096, 0.0015, 0.5759], ["Si", 0.6668, 0.3318, 0.5751], ["Si", 0.8247, 0.6593, 0.5771], ["Si", 0.8368, 0.1707, 0.5777], ["C", 0.1671, 0.6728, 0.5658], ["C", 0.3349, 0.9978, 0.565], ["C", 0.1694, 0.1704, 0.5643], ["C", 0.3338, 0.5065, 0.5673], ["C", 0.503, 0.8328, 0.5636], ["C", 0.4984, 0.3319, 0.5633], ["C", 0.6637, 0.664, 0.5635], ["C", 0.8321, 0.0004, 0.5649], ["C", 0.6711, 0.1687, 0.5636], ["C", 0.8348, 0.5003, 0.5637], ["C", 0.9958, 0.8343, 0.5666], ["C", 0.0018, 0.3406, 0.5654], ["Si", 0.1667, 0.6678, 0.5254], ["Si", 0.3331, 0.9988, 0.5248], ["Si", 0.167, 0.1675, 0.5247], ["Si", 0.3333, 0.5016, 0.5256], ["Si", 0.5002, 0.8325, 0.5244], ["Si", 0.4993, 0.3331, 0.5241], ["Si", 0.666, 0.6661, 0.5243], ["Si", 0.833, 0.9999, 0.5249], ["Si", 0.6679, 0.167, 0.5241], ["Si", 0.8342, 0.5001, 0.5245], ["Si", 0.9992, 0.8334, 0.5253], ["Si", 0.0002, 0.3352, 0.5253], ["C", 0.1667, 0.5, 0.5116], ["C", 0.3333, 0.8333, 0.5116], ["C", 0.1667, 1.0, 0.5116], ["C", 0.3333, 0.3333, 0.5116], ["C", 0.5, 0.6667, 0.5116], ["C", 0.5, 0.1667, 0.5116], ["C", 0.6667, 0.5, 0.5116], ["C", 0.8333, 0.8333, 0.5116], ["C", 0.6667, 1.0, 0.5116], ["C", 0.8333, 0.3333, 0.5116], ["C", 0.0, 0.6667, 0.5116], ["C", 0.0, 0.1667, 0.5116], ["Si", 0.1667, 0.5, 0.4717], ["Si", 0.3333, 0.8333, 0.4717], ["Si", 0.1667, 1.0, 0.4717], ["Si", 0.3333, 0.3333, 0.4717], ["Si", 0.5, 0.6667, 0.4717], ["Si", 0.5, 0.1667, 0.4717], ["Si", 0.6667, 0.5, 0.4717], ["Si", 0.8333, 0.8333, 0.4717], ["Si", 0.6667, 1.0, 0.4717], ["Si", 0.8333, 0.3333, 0.4717], ["Si", 0.0, 0.6667, 0.4717], ["Si", 0.0, 0.1667, 0.4717], ["C", 0.1667, 0.6667, 0.4584], ["C", 0.3333, 0.0, 0.4584], ["C", 0.1667, 0.1667, 0.4584], ["C", 0.3333, 0.5, 0.4584], ["C", 0.5, 0.8333, 0.4584], ["C", 0.5, 0.3333, 0.4584], ["C", 0.6667, 0.6667, 0.4584], ["C", 0.8333, 0.0, 0.4584], ["C", 0.6667, 0.1667, 0.4584], ["C", 0.8333, 0.5, 0.4584], ["C", 0.0, 0.8333, 0.4584], ["C", 0.0, 0.3333, 0.4584], ["Si", 0.1667, 0.6667, 0.4186], ["Si", 0.3333, 0.0, 0.4186], ["Si", 0.1667, 0.1667, 0.4186], ["Si", 0.3333, 0.5, 0.4186], ["Si", 0.5, 0.8333, 0.4186], ["Si", 0.5, 0.3333, 0.4186], ["Si", 0.6667, 0.6667, 0.4186], ["Si", 0.8333, 0.0, 0.4186], ["Si", 0.6667, 0.1667, 0.4186], ["Si", 0.8333, 0.5, 0.4186], ["Si", 0.0, 0.8333, 0.4186], ["Si", 0.0, 0.3333, 0.4186], ["C", 1.0, 0.5, 0.4054], ["C", 0.1667, 0.8333, 0.4054], ["C", 0.0, 0.0, 0.4054], ["C", 0.1667, 0.3333, 0.4054], ["C", 0.3333, 0.6667, 0.4054], ["C", 0.3333, 0.1667, 0.4054], ["C", 0.5, 0.5, 0.4054], ["C", 0.6667, 0.8333, 0.4054], ["C", 0.5, 1.0, 0.4054], ["C", 0.6667, 0.3333, 0.4054], ["C", 0.8333, 0.6667, 0.4054], ["C", 0.8333, 0.1667, 0.4054], ["Si", 1.0, 0.5, 0.3655], ["Si", 0.1667, 0.8333, 0.3655], ["Si", 0.0, 0.0, 0.3655], ["Si", 0.1667, 0.3333, 0.3655], ["Si", 0.3333, 0.6667, 0.3655], ["Si", 0.3333, 0.1667, 0.3655], ["Si", 0.5, 0.5, 0.3655], ["Si", 0.6667, 0.8333, 0.3655], ["Si", 0.5, 1.0, 0.3655], ["Si", 0.6667, 0.3333, 0.3655], ["Si", 0.8333, 0.6667, 0.3655], ["Si", 0.8333, 0.1667, 0.3655], ["C", 0.1667, 0.6667, 0.3522], ["C", 0.3333, 0.0, 0.3522], ["C", 0.1667, 0.1667, 0.3522], ["C", 0.3333, 0.5, 0.3522], ["C", 0.5, 0.8333, 0.3522], ["C", 0.5, 0.3333, 0.3522], ["C", 0.6667, 0.6667, 0.3522], ["C", 0.8333, 0.0, 0.3522], ["C", 0.6667, 0.1667, 0.3522], ["C", 0.8333, 0.5, 0.3522], ["C", 0.0, 0.8333, 0.3522], ["C", 0.0, 0.3333, 0.3522], ["H", 0.1667, 0.6667, 0.3296], ["H", 0.3333, 0.0, 0.3296], ["H", 0.1667, 0.1667, 0.3296], ["H", 0.3333, 0.5, 0.3296], ["H", 0.5, 0.8333, 0.3296], ["H", 0.5, 0.3333, 0.3296], ["H", 0.6667, 0.6667, 0.3296], ["H", 0.8333, 0.0, 0.3296], ["H", 0.6667, 0.1667, 0.3296], ["H", 0.8333, 0.5, 0.3296], ["H", 0.0, 0.8333, 0.3296], ["H", 0.0, 0.3333, 0.3296], ["Si", 0.9973, 0.5052, 0.0017], ["Si", 0.1664, 0.8385, 0.9999], ["Si", 0.9968, 0.0021, 0.0009], ["Si", 0.1625, 0.3335, 0.0016], ["Si", 0.3257, 0.6619, 0.9975], ["Si", 0.3328, 0.168, 0.9999], ["Si", 0.4997, 0.5042, 0.0008], ["Si", 0.6652, 0.8383, 0.9998], ["Si", 0.499, 0.9988, 0.0011], ["Si", 0.663, 0.3358, 0.9994], ["Si", 0.8329, 0.6688, 0.9991], ["Si", 0.8368, 0.1765, 0.9993], ["C", 0.1673, 0.6716, 0.0128], ["C", 0.3325, 0.0017, 0.0137], ["C", 0.1659, 0.1675, 0.0133], ["C", 0.3308, 0.5011, 0.013], ["C", 0.4943, 0.8288, 0.0125], ["C", 0.4984, 0.3358, 0.0132], ["C", 0.6682, 0.6718, 0.0128], ["C", 0.8315, 0.0058, 0.0131], ["C", 0.6671, 0.1702, 0.0125], ["C", 0.828, 0.501, 0.0136], ["C", 0.9988, 0.8351, 0.013], ["C", 0.9992, 0.3383, 0.0145], ["Si", 0.1677, 0.6681, 0.0529], ["Si", 0.3328, 1.0, 0.0532], ["Si", 0.1668, 0.1666, 0.0532], ["Si", 0.333, 0.5007, 0.053], ["Si", 0.4983, 0.8316, 0.0527], ["Si", 0.5, 0.3337, 0.053], ["Si", 0.6674, 0.6678, 0.0528], ["Si", 0.8328, 0.0012, 0.053], ["Si", 0.6673, 0.1678, 0.0528], ["Si", 0.8317, 0.4998, 0.0531], ["Si", 0.9998, 0.8334, 0.053], ["Si", 0.9994, 0.3338, 0.0536], ["C", 0.1667, 0.5, 0.0663], ["C", 0.3333, 0.8333, 0.0663], ["C", 0.1667, 1.0, 0.0663], ["C", 0.3333, 0.3333, 0.0663], ["C", 0.5, 0.6667, 0.0663], ["C", 0.5, 0.1667, 0.0663], ["C", 0.6667, 0.5, 0.0663], ["C", 0.8333, 0.8333, 0.0663], ["C", 0.6667, 1.0, 0.0663], ["C", 0.8333, 0.3333, 0.0663], ["C", 0.0, 0.6667, 0.0663], ["C", 0.0, 0.1667, 0.0663], ["Si", 0.1667, 0.5, 0.1062], ["Si", 0.3333, 0.8333, 0.1062], ["Si", 0.1667, 1.0, 0.1062], ["Si", 0.3333, 0.3333, 0.1062], ["Si", 0.5, 0.6667, 0.1062], ["Si", 0.5, 0.1667, 0.1062], ["Si", 0.6667, 0.5, 0.1062], ["Si", 0.8333, 0.8333, 0.1062], ["Si", 0.6667, 1.0, 0.1062], ["Si", 0.8333, 0.3333, 0.1062], ["Si", 0.0, 0.6667, 0.1062], ["Si", 0.0, 0.1667, 0.1062], ["C", 0.1667, 0.6667, 0.1195], ["C", 0.3333, 0.0, 0.1195], ["C", 0.1667, 0.1667, 0.1195], ["C", 0.3333, 0.5, 0.1195], ["C", 0.5, 0.8333, 0.1195], ["C", 0.5, 0.3333, 0.1195], ["C", 0.6667, 0.6667, 0.1195], ["C", 0.8333, 0.0, 0.1195], ["C", 0.6667, 0.1667, 0.1195], ["C", 0.8333, 0.5, 0.1195], ["C", 0.0, 0.8333, 0.1195], ["C", 0.0, 0.3333, 0.1195], ["Si", 0.1667, 0.6667, 0.1593], ["Si", 0.3333, 0.0, 0.1593], ["Si", 0.1667, 0.1667, 0.1593], ["Si", 0.3333, 0.5, 0.1593], ["Si", 0.5, 0.8333, 0.1593], ["Si", 0.5, 0.3333, 0.1593], ["Si", 0.6667, 0.6667, 0.1593], ["Si", 0.8333, 0.0, 0.1593], ["Si", 0.6667, 0.1667, 0.1593], ["Si", 0.8333, 0.5, 0.1593], ["Si", 0.0, 0.8333, 0.1593], ["Si", 0.0, 0.3333, 0.1593], ["C", 1.0, 0.5, 0.1724], ["C", 0.1667, 0.8333, 0.1724], ["C", 0.0, 0.0, 0.1724], ["C", 0.1667, 0.3333, 0.1724], ["C", 0.3333, 0.6667, 0.1724], ["C", 0.3333, 0.1667, 0.1724], ["C", 0.5, 0.5, 0.1724], ["C", 0.6667, 0.8333, 0.1724], ["C", 0.5, 1.0, 0.1724], ["C", 0.6667, 0.3333, 0.1724], ["C", 0.8333, 0.6667, 0.1724], ["C", 0.8333, 0.1667, 0.1724], ["Si", 1.0, 0.5, 0.2124], ["Si", 0.1667, 0.8333, 0.2124], ["Si", 0.0, 0.0, 0.2124], ["Si", 0.1667, 0.3333, 0.2124], ["Si", 0.3333, 0.6667, 0.2124], ["Si", 0.3333, 0.1667, 0.2124], ["Si", 0.5, 0.5, 0.2124], ["Si", 0.6667, 0.8333, 0.2124], ["Si", 0.5, 1.0, 0.2124], ["Si", 0.6667, 0.3333, 0.2124], ["Si", 0.8333, 0.6667, 0.2124], ["Si", 0.8333, 0.1667, 0.2124], ["C", 0.1667, 0.6667, 0.2257], ["C", 0.3333, 0.0, 0.2257], ["C", 0.1667, 0.1667, 0.2257], ["C", 0.3333, 0.5, 0.2257], ["C", 0.5, 0.8333, 0.2257], ["C", 0.5, 0.3333, 0.2257], ["C", 0.6667, 0.6667, 0.2257], ["C", 0.8333, 0.0, 0.2257], ["C", 0.6667, 0.1667, 0.2257], ["C", 0.8333, 0.5, 0.2257], ["C", 0.0, 0.8333, 0.2257], ["C", 0.0, 0.3333, 0.2257], ["H", 0.1667, 0.6667, 0.2482], ["H", 0.3333, 0.0, 0.2482], ["H", 0.1667, 0.1667, 0.2482], ["H", 0.3333, 0.5, 0.2482], ["H", 0.5, 0.8333, 0.2482], ["H", 0.5, 0.3333, 0.2482], ["H", 0.6667, 0.6667, 0.2482], ["H", 0.8333, 0.0, 0.2482], ["H", 0.6667, 0.1667, 0.2482], ["H", 0.8333, 0.5, 0.2482], ["H", 0.0, 0.8333, 0.2482], ["H", 0.0, 0.3333, 0.2482], ["Si", 0.4907, 0.5249, 0.9335], ["Al", 0.8752, 0.2842, 0.8608], ["O", 0.3896, 0.4048, 0.7547], ["O", 0.6543, 0.6797, 0.6651], ["O", 0.8229, 0.8879, 0.9211], ["O", 0.2807, 0.2193, 0.7097], ["O", 0.71, 0.9797, 0.8635], ["O", 0.4449, 0.5583, 0.8029], ["O", 0.3049, 0.639, 0.9625], ["O", 0.2491, 0.9787, 0.8735], ["Si", 0.3907, 0.3055, 0.8506], ["Si", 0.6538, 0.3664, 0.9297], ["O", 0.3976, 0.4588, 0.856], ["Si", 0.0107, 0.2835, 0.9456], ["O", 0.0039, 0.571, 0.8099], ["O", 0.3855, 0.8776, 0.7726], ["Si", 0.2492, 0.5534, 0.9318], ["O", 0.0725, 0.4338, 0.927], ["O", 0.659, 0.3335, 0.6094], ["O", 0.8609, 0.2048, 0.9645], ["O", 0.7854, 0.0203, 0.7016], ["Al", 0.0094, 0.011, 0.7727], ["O", 0.0935, 0.9727, 0.9207], ["O", 0.5672, 0.9271, 0.8144], ["O", 0.8541, 0.8036, 0.7324], ["O", 0.5382, 0.8427, 0.6546], ["O", 0.0002, 0.4785, 0.8655], ["Si", 0.4457, 0.9628, 0.8013], ["O", 0.9617, 0.4077, 0.7667], ["O", 0.6655, 0.8525, 0.9658], ["O", 0.1668, 0.7158, 0.6678], ["Si", 0.6675, 0.8109, 0.6462], ["O", 0.3739, 0.9623, 0.6474], ["O", 0.1841, 0.1193, 0.7605], ["O", 0.5238, 0.3275, 0.8312], ["O", 0.0575, 0.7128, 0.9182], ["O", 0.7901, 0.6209, 0.6107], ["Al", 0.1037, 0.6194, 0.8917], ["O", 0.1482, 0.3222, 0.6128], ["O", 0.1223, 0.3205, 0.7954], ["O", 0.1528, 0.8563, 0.6157], ["Si", 0.0934, 0.2211, 0.8235], ["O", 0.5464, 0.2004, 0.9187], ["O", 0.8176, 0.4599, 0.9203], ["O", 0.0279, 0.6963, 0.7159], ["O", 0.0119, 0.0418, 0.6122], ["Si", 0.6594, 0.0498, 0.8885], ["O", 0.4986, 0.7245, 0.8493], ["O", 0.9086, 0.6871, 0.6599], ["Si", 0.1869, 0.8856, 0.846], ["O", 0.5114, 0.4789, 0.6116], ["O", 0.6591, 0.8016, 0.6117], ["O", 0.5069, 0.7035, 0.7525], ["Si", 0.3934, 0.5733, 0.8345], ["O", 0.7494, 0.5647, 0.7063], ["O", 0.1442, 0.3263, 0.9676], ["O", 0.8711, 0.5922, 0.7589], ["O", 0.0064, 0.1654, 0.9238], ["Si", 0.6323, 0.2797, 0.8169], ["Si", 0.0037, 0.1815, 0.6259], ["Al", 0.3655, 0.7478, 0.749], ["O", 0.2347, 0.2145, 0.8345], ["O", 0.7582, 0.8273, 0.8276], ["Al", 0.9257, 0.5896, 0.9448], ["O", 0.3231, 0.4555, 0.9252], ["O", 0.3438, 0.7271, 0.6134], ["O", 0.5048, 0.5145, 0.967], ["Si", 0.9228, 0.8809, 0.8184], ["O", 0.2997, 0.9193, 0.8209], ["O", 0.951, 0.839, 0.7879], ["Si", 0.1824, 0.7748, 0.6998], ["O", 0.0057, 0.2521, 0.8464], ["O", 0.6466, 0.3281, 0.9641], ["O", 0.7403, 0.2667, 0.8383], ["O", 0.8421, 0.6651, 0.9647], ["O", 0.231, 0.9478, 0.7025], ["O", 0.8591, 0.1745, 0.612], ["O", 0.0028, 0.1991, 0.6598], ["Si", 0.9071, 0.0512, 0.6784], ["Si", 0.7495, 0.6013, 0.6733], ["O", 0.3421, 0.1604, 0.9658], ["O", 0.2679, 0.6599, 0.9061], ["Si", 0.0933, 0.5727, 0.8371], ["Al", 0.8137, 0.939, 0.7304], ["Si", 0.8767, 0.6668, 0.7289], ["O", 0.9942, 0.0573, 0.811], ["O", 0.1251, 0.3135, 0.7394], ["Si", 0.445, 0.8755, 0.6324], ["O", 0.5129, 0.0437, 0.8764], ["O", 0.5715, 0.4494, 0.9196], ["Si", 0.8919, 0.4959, 0.782], ["O", 0.8263, 0.9424, 0.6526], ["O", 0.5295, 0.136, 0.7986], ["Si", 0.1908, 0.0665, 0.6926], ["O", 0.9947, 0.5164, 0.9682], ["O", 0.0205, 0.0211, 0.6962], ["O", 0.7949, 0.2088, 0.8927], ["O", 0.1496, 0.721, 0.857], ["Si", 0.6511, 0.4684, 0.6232], ["O", 0.3358, 0.1447, 0.611], ["O", 0.2965, 0.7484, 0.717], ["O", 0.4043, 0.2366, 0.8802], ["Si", 0.4148, 0.5532, 0.7692], ["Si", 0.6639, 0.8484, 0.9319], ["Si", 0.6368, 0.8695, 0.8376], ["Si", 0.2696, 0.0151, 0.634], ["Si", 0.9758, 0.0081, 0.9333], ["O", 0.0264, 0.8632, 0.841], ["Si", 0.1611, 0.8784, 0.9314], ["O", 0.732, 0.4024, 0.7942], ["O", 0.656, 0.4482, 0.6563], ["O", 0.2319, 0.5558, 0.8315], ["Si", 0.103, 0.3917, 0.7666], ["O", 0.8782, 0.0418, 0.7593], ["O", 0.2541, 0.5562, 0.7664], ["Al", 0.042, 0.6757, 0.6409], ["O", 0.6186, 0.956, 0.9173], ["O", 0.3301, 0.9802, 0.9211], ["O", 0.5003, 0.9996, 0.9673], ["O", 0.2112, 0.0765, 0.6583], ["Al", 0.4484, 0.1017, 0.9488], ["O", 0.5428, 0.9997, 0.6092], ["O", 0.9888, 0.002, 0.9669], ["O", 0.1638, 0.8446, 0.9646], ["Si", 0.2474, 0.2608, 0.7409], ["O", 0.0081, 0.5462, 0.614], ["O", 0.5575, 0.6868, 0.9218], ["Si", 0.4021, 0.0883, 0.8902]]}, "structure_after_r2scan": {"lattice_angstrom": [[9.228, 5.328, 0.0], [-9.228, 5.328, 0.0], [0.0, 0.0, 47.425]], "sites_fractional": [["Si", 0.0008, 0.5065, 0.5797], ["Si", 0.1639, 0.8347, 0.5785], ["Si", 0.0014, 0.0063, 0.5781], ["Si", 0.1672, 0.3356, 0.5781], ["Si", 0.336, 0.6779, 0.5792], ["Si", 0.3346, 0.1631, 0.5772], ["Si", 0.5002, 0.4967, 0.5778], ["Si", 0.6664, 0.8275, 0.5775], ["Si", 0.509, 0.9998, 0.5762], ["Si", 0.6669, 0.3312, 0.5757], ["Si", 0.8261, 0.6591, 0.5772], ["Si", 0.8374, 0.1693, 0.5779], ["C", 0.1671, 0.6704, 0.5654], ["C", 0.335, 0.9965, 0.565], ["C", 0.1701, 0.1691, 0.5644], ["C", 0.3347, 0.5051, 0.5673], ["C", 0.5031, 0.832, 0.5636], ["C", 0.4979, 0.3302, 0.5638], ["C", 0.6645, 0.6631, 0.5636], ["C", 0.8322, 0.999, 0.5649], ["C", 0.671, 0.1679, 0.5641], ["C", 0.8345, 0.4991, 0.5637], ["C", 0.9966, 0.8334, 0.5666], ["C", 0.0021, 0.3386, 0.5651], ["Si", 0.1667, 0.6674, 0.5252], ["Si", 0.3332, 0.9986, 0.5248], ["Si", 0.1673, 0.1673, 0.5248], ["Si", 0.3336, 0.5013, 0.5256], ["Si", 0.5003, 0.8324, 0.5244], ["Si", 0.4991, 0.3327, 0.5244], ["Si", 0.666, 0.6658, 0.5244], ["Si", 0.8329, 0.9996, 0.525], ["Si", 0.668, 0.167, 0.5244], ["Si", 0.834, 0.4997, 0.5245], ["Si", 0.999, 0.8332, 0.5253], ["Si", 0.0001, 0.3348, 0.5252], ["C", 0.1667, 0.5, 0.5116], ["C", 0.3333, 0.8333, 0.5116], ["C", 0.1667, 1.0, 0.5116], ["C", 0.3333, 0.3333, 0.5116], ["C", 0.5, 0.6667, 0.5116], ["C", 0.5, 0.1667, 0.5116], ["C", 0.6667, 0.5, 0.5116], ["C", 0.8333, 0.8333, 0.5116], ["C", 0.6667, 1.0, 0.5116], ["C", 0.8333, 0.3333, 0.5116], ["C", 0.0, 0.6667, 0.5116], ["C", 0.0, 0.1667, 0.5116], ["Si", 0.1667, 0.5, 0.4717], ["Si", 0.3333, 0.8333, 0.4717], ["Si", 0.1667, 1.0, 0.4717], ["Si", 0.3333, 0.3333, 0.4717], ["Si", 0.5, 0.6667, 0.4717], ["Si", 0.5, 0.1667, 0.4717], ["Si", 0.6667, 0.5, 0.4717], ["Si", 0.8333, 0.8333, 0.4717], ["Si", 0.6667, 1.0, 0.4717], ["Si", 0.8333, 0.3333, 0.4717], ["Si", 0.0, 0.6667, 0.4717], ["Si", 0.0, 0.1667, 0.4717], ["C", 0.1667, 0.6667, 0.4584], ["C", 0.3333, 0.0, 0.4584], ["C", 0.1667, 0.1667, 0.4584], ["C", 0.3333, 0.5, 0.4584], ["C", 0.5, 0.8333, 0.4584], ["C", 0.5, 0.3333, 0.4584], ["C", 0.6667, 0.6667, 0.4584], ["C", 0.8333, 0.0, 0.4584], ["C", 0.6667, 0.1667, 0.4584], ["C", 0.8333, 0.5, 0.4584], ["C", 0.0, 0.8333, 0.4584], ["C", 0.0, 0.3333, 0.4584], ["Si", 0.1667, 0.6667, 0.4186], ["Si", 0.3333, 0.0, 0.4186], ["Si", 0.1667, 0.1667, 0.4186], ["Si", 0.3333, 0.5, 0.4186], ["Si", 0.5, 0.8333, 0.4186], ["Si", 0.5, 0.3333, 0.4186], ["Si", 0.6667, 0.6667, 0.4186], ["Si", 0.8333, 0.0, 0.4186], ["Si", 0.6667, 0.1667, 0.4186], ["Si", 0.8333, 0.5, 0.4186], ["Si", 0.0, 0.8333, 0.4186], ["Si", 0.0, 0.3333, 0.4186], ["C", 1.0, 0.5, 0.4054], ["C", 0.1667, 0.8333, 0.4054], ["C", 0.0, 0.0, 0.4054], ["C", 0.1667, 0.3333, 0.4054], ["C", 0.3333, 0.6667, 0.4054], ["C", 0.3333, 0.1667, 0.4054], ["C", 0.5, 0.5, 0.4054], ["C", 0.6667, 0.8333, 0.4054], ["C", 0.5, 1.0, 0.4054], ["C", 0.6667, 0.3333, 0.4054], ["C", 0.8333, 0.6667, 0.4054], ["C", 0.8333, 0.1667, 0.4054], ["Si", 1.0, 0.5, 0.3655], ["Si", 0.1667, 0.8333, 0.3655], ["Si", 0.0, 0.0, 0.3655], ["Si", 0.1667, 0.3333, 0.3655], ["Si", 0.3333, 0.6667, 0.3655], ["Si", 0.3333, 0.1667, 0.3655], ["Si", 0.5, 0.5, 0.3655], ["Si", 0.6667, 0.8333, 0.3655], ["Si", 0.5, 1.0, 0.3655], ["Si", 0.6667, 0.3333, 0.3655], ["Si", 0.8333, 0.6667, 0.3655], ["Si", 0.8333, 0.1667, 0.3655], ["C", 0.1667, 0.6667, 0.3522], ["C", 0.3333, 0.0, 0.3522], ["C", 0.1667, 0.1667, 0.3522], ["C", 0.3333, 0.5, 0.3522], ["C", 0.5, 0.8333, 0.3522], ["C", 0.5, 0.3333, 0.3522], ["C", 0.6667, 0.6667, 0.3522], ["C", 0.8333, 0.0, 0.3522], ["C", 0.6667, 0.1667, 0.3522], ["C", 0.8333, 0.5, 0.3522], ["C", 0.0, 0.8333, 0.3522], ["C", 0.0, 0.3333, 0.3522], ["H", 0.1667, 0.6667, 0.3296], ["H", 0.3333, 0.0, 0.3296], ["H", 0.1667, 0.1667, 0.3296], ["H", 0.3333, 0.5, 0.3296], ["H", 0.5, 0.8333, 0.3296], ["H", 0.5, 0.3333, 0.3296], ["H", 0.6667, 0.6667, 0.3296], ["H", 0.8333, 0.0, 0.3296], ["H", 0.6667, 0.1667, 0.3296], ["H", 0.8333, 0.5, 0.3296], ["H", 0.0, 0.8333, 0.3296], ["H", 0.0, 0.3333, 0.3296], ["Si", 0.9976, 0.5015, 0.0016], ["Si", 0.1665, 0.8351, 0.9998], ["Si", 0.9981, 0.9997, 0.0008], ["Si", 0.1639, 0.3327, 0.0016], ["Si", 0.3278, 0.6606, 0.998], ["Si", 0.3337, 0.1653, 0.9998], ["Si", 0.5003, 0.5008, 0.0008], ["Si", 0.6656, 0.8346, 0.0001], ["Si", 0.4997, 0.9964, 0.0013], ["Si", 0.6639, 0.333, 0.9996], ["Si", 0.8332, 0.6657, 0.9991], ["Si", 0.8378, 0.1732, 0.9992], ["C", 0.1674, 0.6687, 0.0127], ["C", 0.3325, 0.9988, 0.0137], ["C", 0.1667, 0.1661, 0.013], ["C", 0.3323, 0.4993, 0.013], ["C", 0.4959, 0.8274, 0.0128], ["C", 0.499, 0.3333, 0.0132], ["C", 0.6682, 0.6686, 0.0128], ["C", 0.8324, 0.0029, 0.0128], ["C", 0.6682, 0.1678, 0.0124], ["C", 0.8291, 0.4987, 0.0136], ["C", 0.9993, 0.8331, 0.0129], ["C", 0.9997, 0.3357, 0.0144], ["Si", 0.1677, 0.6676, 0.0528], ["Si", 0.3326, 0.9994, 0.0531], ["Si", 0.167, 0.1664, 0.053], ["Si", 0.3331, 0.5003, 0.053], ["Si", 0.4984, 0.8312, 0.0528], ["Si", 0.4999, 0.3331, 0.053], ["Si", 0.6674, 0.6671, 0.0528], ["Si", 0.833, 0.0008, 0.0528], ["Si", 0.6677, 0.1674, 0.0527], ["Si", 0.8318, 0.4994, 0.0531], ["Si", 0.9998, 0.833, 0.0529], ["Si", 0.9994, 0.3334, 0.0535], ["C", 0.1667, 0.5, 0.0663], ["C", 0.3333, 0.8333, 0.0663], ["C", 0.1667, 1.0, 0.0663], ["C", 0.3333, 0.3333, 0.0663], ["C", 0.5, 0.6667, 0.0663], ["C", 0.5, 0.1667, 0.0663], ["C", 0.6667, 0.5, 0.0663], ["C", 0.8333, 0.8333, 0.0663], ["C", 0.6667, 1.0, 0.0663], ["C", 0.8333, 0.3333, 0.0663], ["C", 0.0, 0.6667, 0.0663], ["C", 0.0, 0.1667, 0.0663], ["Si", 0.1667, 0.5, 0.1062], ["Si", 0.3333, 0.8333, 0.1062], ["Si", 0.1667, 1.0, 0.1062], ["Si", 0.3333, 0.3333, 0.1062], ["Si", 0.5, 0.6667, 0.1062], ["Si", 0.5, 0.1667, 0.1062], ["Si", 0.6667, 0.5, 0.1062], ["Si", 0.8333, 0.8333, 0.1062], ["Si", 0.6667, 1.0, 0.1062], ["Si", 0.8333, 0.3333, 0.1062], ["Si", 0.0, 0.6667, 0.1062], ["Si", 0.0, 0.1667, 0.1062], ["C", 0.1667, 0.6667, 0.1195], ["C", 0.3333, 0.0, 0.1195], ["C", 0.1667, 0.1667, 0.1195], ["C", 0.3333, 0.5, 0.1195], ["C", 0.5, 0.8333, 0.1195], ["C", 0.5, 0.3333, 0.1195], ["C", 0.6667, 0.6667, 0.1195], ["C", 0.8333, 0.0, 0.1195], ["C", 0.6667, 0.1667, 0.1195], ["C", 0.8333, 0.5, 0.1195], ["C", 0.0, 0.8333, 0.1195], ["C", 0.0, 0.3333, 0.1195], ["Si", 0.1667, 0.6667, 0.1593], ["Si", 0.3333, 0.0, 0.1593], ["Si", 0.1667, 0.1667, 0.1593], ["Si", 0.3333, 0.5, 0.1593], ["Si", 0.5, 0.8333, 0.1593], ["Si", 0.5, 0.3333, 0.1593], ["Si", 0.6667, 0.6667, 0.1593], ["Si", 0.8333, 0.0, 0.1593], ["Si", 0.6667, 0.1667, 0.1593], ["Si", 0.8333, 0.5, 0.1593], ["Si", 0.0, 0.8333, 0.1593], ["Si", 0.0, 0.3333, 0.1593], ["C", 1.0, 0.5, 0.1724], ["C", 0.1667, 0.8333, 0.1724], ["C", 0.0, 0.0, 0.1724], ["C", 0.1667, 0.3333, 0.1724], ["C", 0.3333, 0.6667, 0.1724], ["C", 0.3333, 0.1667, 0.1724], ["C", 0.5, 0.5, 0.1724], ["C", 0.6667, 0.8333, 0.1724], ["C", 0.5, 1.0, 0.1724], ["C", 0.6667, 0.3333, 0.1724], ["C", 0.8333, 0.6667, 0.1724], ["C", 0.8333, 0.1667, 0.1724], ["Si", 1.0, 0.5, 0.2124], ["Si", 0.1667, 0.8333, 0.2124], ["Si", 0.0, 0.0, 0.2124], ["Si", 0.1667, 0.3333, 0.2124], ["Si", 0.3333, 0.6667, 0.2124], ["Si", 0.3333, 0.1667, 0.2124], ["Si", 0.5, 0.5, 0.2124], ["Si", 0.6667, 0.8333, 0.2124], ["Si", 0.5, 1.0, 0.2124], ["Si", 0.6667, 0.3333, 0.2124], ["Si", 0.8333, 0.6667, 0.2124], ["Si", 0.8333, 0.1667, 0.2124], ["C", 0.1667, 0.6667, 0.2257], ["C", 0.3333, 0.0, 0.2257], ["C", 0.1667, 0.1667, 0.2257], ["C", 0.3333, 0.5, 0.2257], ["C", 0.5, 0.8333, 0.2257], ["C", 0.5, 0.3333, 0.2257], ["C", 0.6667, 0.6667, 0.2257], ["C", 0.8333, 0.0, 0.2257], ["C", 0.6667, 0.1667, 0.2257], ["C", 0.8333, 0.5, 0.2257], ["C", 0.0, 0.8333, 0.2257], ["C", 0.0, 0.3333, 0.2257], ["H", 0.1667, 0.6667, 0.2482], ["H", 0.3333, 0.0, 0.2482], ["H", 0.1667, 0.1667, 0.2482], ["H", 0.3333, 0.5, 0.2482], ["H", 0.5, 0.8333, 0.2482], ["H", 0.5, 0.3333, 0.2482], ["H", 0.6667, 0.6667, 0.2482], ["H", 0.8333, 0.0, 0.2482], ["H", 0.6667, 0.1667, 0.2482], ["H", 0.8333, 0.5, 0.2482], ["H", 0.0, 0.8333, 0.2482], ["H", 0.0, 0.3333, 0.2482], ["Si", 0.4942, 0.5132, 0.9334], ["Al", 0.8781, 0.2433, 0.8602], ["O", 0.3781, 0.3562, 0.7573], ["O", 0.6713, 0.6909, 0.6657], ["O", 0.8269, 0.8944, 0.9211], ["O", 0.2732, 0.1786, 0.7115], ["O", 0.6976, 0.9427, 0.8649], ["O", 0.4387, 0.5242, 0.8032], ["O", 0.3102, 0.6384, 0.9627], ["O", 0.2461, 0.9423, 0.8736], ["Si", 0.3855, 0.2661, 0.8497], ["Si", 0.6518, 0.3493, 0.9298], ["O", 0.3837, 0.4146, 0.8547], ["Si", 0.0145, 0.2807, 0.9453], ["O", 0.9946, 0.53, 0.8107], ["O", 0.3794, 0.8328, 0.7732], ["Si", 0.2578, 0.5531, 0.9323], ["O", 0.0761, 0.4322, 0.9258], ["O", 0.6608, 0.3353, 0.61], ["O", 0.8648, 0.1989, 0.964], ["O", 0.7955, 0.0168, 0.7023], ["Al", 0.994, 0.9378, 0.7707], ["O", 0.09, 0.9561, 0.9203], ["O", 0.5556, 0.8811, 0.8157], ["O", 0.9217, 0.8102, 0.736], ["O", 0.5345, 0.8347, 0.6547], ["O", 0.9998, 0.4362, 0.8663], ["Si", 0.4364, 0.918, 0.8022], ["O", 0.9547, 0.3658, 0.7674], ["O", 0.6641, 0.842, 0.9661], ["O", 0.1721, 0.6903, 0.6663], ["Si", 0.6679, 0.8111, 0.6457], ["O", 0.3691, 0.9524, 0.6479], ["O", 0.1737, 0.0667, 0.7616], ["O", 0.5262, 0.2879, 0.8327], ["O", 0.0533, 0.6931, 0.9186], ["O", 0.7949, 0.6232, 0.6111], ["Al", 0.0897, 0.5747, 0.8947], ["O", 0.1503, 0.3214, 0.6126], ["O", 0.1191, 0.2814, 0.7962], ["O", 0.1525, 0.8484, 0.6154], ["Si", 0.0892, 0.1734, 0.8228], ["O", 0.549, 0.1829, 0.9193], ["O", 0.8159, 0.4456, 0.92], ["O", 0.0308, 0.6433, 0.7152], ["O", 0.014, 0.0405, 0.6122], ["Si", 0.6535, 0.0233, 0.8889], ["O", 0.4914, 0.6818, 0.8512], ["O", 0.9236, 0.6901, 0.6605], ["Si", 0.178, 0.8447, 0.8468], ["O", 0.5157, 0.4807, 0.6122], ["O", 0.6573, 0.7983, 0.6115], ["O", 0.4969, 0.6545, 0.7518], ["Si", 0.3849, 0.5363, 0.8347], ["O", 0.7629, 0.5818, 0.7072], ["O", 0.148, 0.3321, 0.9674], ["O", 0.8738, 0.5573, 0.7586], ["O", 0.023, 0.1673, 0.924], ["Si", 0.6309, 0.2387, 0.8169], ["Si", 0.007, 0.181, 0.6256], ["Al", 0.3656, 0.7098, 0.7485], ["O", 0.2346, 0.1692, 0.8324], ["O", 0.751, 0.7907, 0.8302], ["Al", 0.9183, 0.5768, 0.9451], ["O", 0.3277, 0.4527, 0.9252], ["O", 0.3425, 0.7221, 0.6131], ["O", 0.506, 0.506, 0.9669], ["Si", 0.9136, 0.8407, 0.8203], ["O", 0.2887, 0.8722, 0.8214], ["O", 0.9316, 0.7795, 0.7911], ["Si", 0.1839, 0.7401, 0.699], ["O", 0.0065, 0.2046, 0.847], ["O", 0.6518, 0.326, 0.9644], ["O", 0.7467, 0.2284, 0.8367], ["O", 0.8416, 0.659, 0.9647], ["O", 0.2086, 0.9058, 0.7019], ["O", 0.8623, 0.1751, 0.6122], ["O", 0.0129, 0.1989, 0.6599], ["Si", 0.9076, 0.0515, 0.6772], ["Si", 0.7636, 0.6096, 0.6737], ["O", 0.3437, 0.155, 0.9656], ["O", 0.2697, 0.6538, 0.9061], ["Si", 0.0863, 0.5363, 0.8381], ["Al", 0.8643, 0.9409, 0.7263], ["Si", 0.8978, 0.6484, 0.7299], ["O", 0.988, 0.0116, 0.8102], ["O", 0.1161, 0.2657, 0.7405], ["Si", 0.4418, 0.8683, 0.6324], ["O", 0.5129, 0.0252, 0.8761], ["O", 0.5644, 0.4273, 0.9196], ["Si", 0.8869, 0.4571, 0.7824], ["O", 0.8229, 0.9517, 0.6508], ["O", 0.5219, 0.092, 0.7999], ["Si", 0.1812, 0.0336, 0.6929], ["O", 0.9925, 0.5067, 0.9679], ["O", 0.0096, 0.9997, 0.6956], ["O", 0.7953, 0.1784, 0.8924], ["O", 0.1332, 0.68, 0.8584], ["Si", 0.656, 0.4718, 0.6238], ["O", 0.332, 0.1382, 0.6116], ["O", 0.3056, 0.7263, 0.7162], ["O", 0.392, 0.2035, 0.8805], ["Si", 0.4043, 0.5096, 0.7697], ["Si", 0.6654, 0.8378, 0.9324], ["Si", 0.627, 0.8289, 0.8396], ["Si", 0.2662, 0.0054, 0.6337], ["Si", 0.983, 0.0062, 0.9331], ["O", 0.0199, 0.829, 0.8431], ["Si", 0.1557, 0.8594, 0.931], ["O", 0.7244, 0.3609, 0.7933], ["O", 0.6664, 0.4565, 0.6571], ["O", 0.2273, 0.5256, 0.8313], ["Si", 0.0948, 0.3478, 0.7673], ["O", 0.8809, 0.0007, 0.7593], ["O", 0.2445, 0.5129, 0.7659], ["Al", 0.0478, 0.6664, 0.6403], ["O", 0.6047, 0.9334, 0.9181], ["O", 0.3264, 0.9634, 0.9212], ["O", 0.4987, 0.9926, 0.9676], ["O", 0.2018, 0.0556, 0.659], ["Al", 0.4414, 0.0875, 0.9486], ["O", 0.5393, 0.9958, 0.6097], ["O", 0.9932, 0.9997, 0.9667], ["O", 0.1638, 0.8374, 0.9645], ["Si", 0.2377, 0.2124, 0.7435], ["O", 0.0076, 0.5384, 0.6135], ["O", 0.5735, 0.6751, 0.9215], ["Si", 0.3953, 0.0587, 0.8899]]}, "definitions": "The barrier for holes is the channel's valence edge less the insulator's, and that for electrons is the insulator's conduction edge less the channel's. By our own rule, the glass's valence edge passes over one filled level for every 20 anions, which in oxides usually puts it 0.2 to 0.7 eV under the highest, and with nitrogen can put it further. Its conduction edge passes over up to as many empty levels that are spread over fewer than ten atoms.", "run_times": ["r²SCAN and HSE06 on the channel's crystal (8 atoms): 8 s on 16 vCPUs (Intel Xeon).", "melt, quench and vibrations of the glass with PET-MAD, 6 runs (116 atoms): 2,184 to 2,346 s each on 4 vCPUs (AMD EPYC).", "r²SCAN relaxation of the glass in the DFT code, 6 runs (116 atoms): 107 to 225 s each on 16 vCPUs (AMD EPYC, Intel Xeon).", "levels of the glass in the DFT code, once with HSE06 and twice with dielectric-dependent PBE0, 6 runs (116 atoms): 189 to 423 s each on 16 vCPUs (AMD EPYC).", "melt and quench of the insulator on the channel with PET-MAD, 10 runs (296 atoms): 712 to 4,034 s each on 16 vCPUs (AMD EPYC, Intel Xeon).", "r²SCAN relaxation of the stack in the DFT code, 10 runs (392 atoms): 170 to 347 s each on 16 vCPUs (AMD EPYC, Intel Xeon)."]}